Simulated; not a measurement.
{"series": "Selective deposition: a molecule's loss from a layer of BuSH [butanethiol] on bare Co(0001), by each co-reactant", "what_changes": "the co-reactant", "about": "These values are gathered from the members' own records, and the series may have further members that aren't given here. A pair of members is compared in the methods that have both. The methods disagree on it if two put it in opposite orders, each by more than any stated margin, and it's otherwise too close to tell if one is within that margin. Signs are counted likewise. A percentage is null where the mean size is within the margin. Agreement between methods doesn't show that they're right.", "quantities": [{"quantity": "the energy of the fastest reaction's top, from the reactants, in eV", "methods_and_checks": ["Each member is the first loss from one small, full layer, of a molecule from its better-held half (or of the nearest pairs, for a disulfide). A molecule's going back as it came is left out of the losses by heat. Which sorts were searched depends on what lies near those molecules, such as a proton of the face's, so a difference between members may be their packings' doing. A lower path, or another reaction altogether, may exist. Plane-wave PAW DFT on slabs in the DFT code. Learned potentials proposed the structures, r²SCAN+rVV10 converged them, and any other method is a single point on those. Energies have no zero-point terms. The fastest of the searched reactions is taken for each member, by transition-state theory at 250 °C and 10 Pa, so its sort can change along the series. No rate can exceed the gas's collisions with a site. A star marks what is bound to the surface, and an amorphous face is one small patch, whose sites may not be typical. A product can fall back until its by-product leaves, or until a further step uses it up, which is assumed to take a second. An H atom that splits off an arriving molecule on a metal is assumed not to return. This method's transition states missed our check against measurements: r²SCAN+rVV10 put 18 of 19, mostly of small molecules on silicon and metals, lower against the gas than experiments do, and was off by 0.38 eV on average (76% of their mean size, or 3.7 decades in a rate at 250 °C), and rev-vdW-DF2 by 0.30 eV (59%). A second check judged r²SCAN+rVV10's mean errors by pass marks that we fixed beforehand. Its measurements are mostly of small molecules, and its desorptions mostly of weakly bound ones, near 200 K. The 55 free-energy barriers to desorption from metals were 22% off, mostly too high, which passes, but is no better than guessing one value for all (rev-vdW-DF2 was 30% off, mostly too low, and misses). Without Au and Ag r²SCAN+rVV10's error is 32%, which would miss. The 31 on bare oxides and graphite were 18% off, which passes (rev-vdW-DF2 was 29% off, and misses). The 20 prefactors of desorption were 1.5 decades off, mostly too high, which only just passes, but is no better than guessing one value for all. The 16 free-energy barriers to a first reaction on metals were 26% off, mostly too low, which misses (rev-vdW-DF2 was 26% off, mostly too low, and misses). The 14 free-energy barriers to a layer's decomposition on metals were 51% off, mostly too high, which misses, and is no better than guessing one value for all (rev-vdW-DF2 was 50% off, and misses). The worst was four times too high, in a perfect layer that left its fragments no free site, and 3 more layers gave no value. The 10 chances that a precursor reacts at a collision were 4.2 decades off, too high in 8, which misses, and is no better than guessing one value for all (rev-vdW-DF2 was 4.0 decades off, too high in 8, and misses). About half of those references are our estimates from the dose that saturates a face, whereas the calculation is for its best site. The 12 chances that H₂ or CH₄ reacts at a collision with a metal were 1.6 decades off, too high in 12, which passes (rev-vdW-DF2 was 1.0 decades off, too high in 10, and passes). The 43 full layers' densities were 27% off, which misses. On metals the outcome was right for 42 of 43 molecules that react on heating, and 18 of 27 that leave whole, which misses. Another 5 of its slowest cases hadn't ended. No rate was checked for a precursor of Mo, Ru or Hf, on a native oxide, or for any precursor on a layer. These are calculated steps on ideal slabs, and no forecast of whether or where a film grows, even where the methods agree. A rule that we built on such steps called 22 of 50 published cases of selective deposition rightly (44%), where always saying “no selectivity” gets 25."], "members": [{"member": "H₂ [hydrogen]", "note": "C₄H₉S* + H₂ → BuSH + H*. Its saddle is very loose, or another motion's. In r²SCAN+rVV10 its products lie 0.53 eV above that top, which can matter more to its rate. Its cell is the wider one.", "r²SCAN+rVV10": 1.05, "rev-vdW-DF2": 1.09, "optB88-vdW": 1.1}]}, {"quantity": "the fastest reaction's effective free-energy barrier G at 250 °C and 10 Pa, in eV, such that its rate for a site is (kT/h) exp(−G/kT)", "methods_and_checks": ["Each member is the first loss from one small, full layer, of a molecule from its better-held half (or of the nearest pairs, for a disulfide). A molecule's going back as it came is left out of the losses by heat. Which sorts were searched depends on what lies near those molecules, such as a proton of the face's, so a difference between members may be their packings' doing. A lower path, or another reaction altogether, may exist. Plane-wave PAW DFT on slabs in the DFT code. Learned potentials proposed the structures, r²SCAN+rVV10 converged them, and any other method is a single point on those. Energies have no zero-point terms. The fastest of the searched reactions is taken for each member, by transition-state theory at 250 °C and 10 Pa, so its sort can change along the series. No rate can exceed the gas's collisions with a site. A star marks what is bound to the surface, and an amorphous face is one small patch, whose sites may not be typical. A product can fall back until its by-product leaves, or until a further step uses it up, which is assumed to take a second. An H atom that splits off an arriving molecule on a metal is assumed not to return. This method's transition states missed our check against measurements: r²SCAN+rVV10 put 18 of 19, mostly of small molecules on silicon and metals, lower against the gas than experiments do, and was off by 0.38 eV on average (76% of their mean size, or 3.7 decades in a rate at 250 °C), and rev-vdW-DF2 by 0.30 eV (59%). A second check judged r²SCAN+rVV10's mean errors by pass marks that we fixed beforehand. Its measurements are mostly of small molecules, and its desorptions mostly of weakly bound ones, near 200 K. The 55 free-energy barriers to desorption from metals were 22% off, mostly too high, which passes, but is no better than guessing one value for all (rev-vdW-DF2 was 30% off, mostly too low, and misses). Without Au and Ag r²SCAN+rVV10's error is 32%, which would miss. The 31 on bare oxides and graphite were 18% off, which passes (rev-vdW-DF2 was 29% off, and misses). The 20 prefactors of desorption were 1.5 decades off, mostly too high, which only just passes, but is no better than guessing one value for all. The 16 free-energy barriers to a first reaction on metals were 26% off, mostly too low, which misses (rev-vdW-DF2 was 26% off, mostly too low, and misses). The 14 free-energy barriers to a layer's decomposition on metals were 51% off, mostly too high, which misses, and is no better than guessing one value for all (rev-vdW-DF2 was 50% off, and misses). The worst was four times too high, in a perfect layer that left its fragments no free site, and 3 more layers gave no value. The 10 chances that a precursor reacts at a collision were 4.2 decades off, too high in 8, which misses, and is no better than guessing one value for all (rev-vdW-DF2 was 4.0 decades off, too high in 8, and misses). About half of those references are our estimates from the dose that saturates a face, whereas the calculation is for its best site. The 12 chances that H₂ or CH₄ reacts at a collision with a metal were 1.6 decades off, too high in 12, which passes (rev-vdW-DF2 was 1.0 decades off, too high in 10, and passes). The 43 full layers' densities were 27% off, which misses. On metals the outcome was right for 42 of 43 molecules that react on heating, and 18 of 27 that leave whole, which misses. Another 5 of its slowest cases hadn't ended. No rate was checked for a precursor of Mo, Ru or Hf, on a native oxide, or for any precursor on a layer. These are calculated steps on ideal slabs, and no forecast of whether or where a film grows, even where the methods agree. A rule that we built on such steps called 22 of 50 published cases of selective deposition rightly (44%), where always saying “no selectivity” gets 25."], "members": [{"member": "H₂ [hydrogen]", "note": "C₄H₉S* + H₂ → BuSH + H*. Its saddle is very loose, or another motion's. In r²SCAN+rVV10 its products lie 0.53 eV above that top, which can matter more to its rate. In r²SCAN+rVV10 that rate is 10^-7.8 s⁻¹. Its cell is the wider one.", "r²SCAN+rVV10": 2.16, "rev-vdW-DF2": 2.2, "optB88-vdW": 2.33}]}]}